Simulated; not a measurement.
{"material": "amorphous Y₀.₆Ga₀.₄O₁.₅ on monolayer MoTe₂", "family": "amorphous insulators on monolayer channels", "design": {"channel": "MoTe2", "host": "Y", "guest": "Ga", "share": 0.4, "nitrogen": 0}, "what": "one periodic stack of amorphous Y₀.₆Ga₀.₄O₁.₅ and monolayer MoTe₂, with two interfaces", "formula": "Ga23Mo12Y35H8O91Te24", "method": "A stack is periodic, with one perfect trigonal prismatic sheet of 12 formula units between the two faces of a film of the insulator. The film was melted and quenched alone by the learned potential PET-MAD, with every mass set to 25 u, and four hydrogens on each face, which extra anions balance (two H₂O in an oxide). Restraints kept it within 21 Å, the anions apart, and each hydrogen on an anion near its face. That potential, with D3's dispersion, laid the sheet on the film and set the stack's height. Then r²SCAN+rVV10 relaxed its atoms for up to about eight steps at Γ, and r²SCAN at one other k-point lined up the sheet and the film's middle by the potentials at their atoms. The insulator's edges are medians over 6 cells of the glass alone, which PET-MAD quenched and r²SCAN relaxed. They are from PBE0 with 1/ε∞ of exact exchange, in one snapshot of PET-MAD's zero-point and 300 K vibrations. The sheet is cut from the 2H crystal, as r²SCAN+rVV10 relaxes that. Its edges are the free sheet's in HSE06, each moved as spin–orbit coupling moves r²SCAN's. The code is our DFT code, but for the crystal, the spin–orbit shifts and the glass's ε∞, which are VASP's.", "check_against_measurements": {"summary": "This method failed its check, against 20 barriers for holes by photoemission on MoS₂ and WS₂ of one or more layers. A change of insulator was 1.31 eV off (root mean square), where 0.5 was allowed and predicting no change gives 1.28. The values were 1.0 eV off, and the worst, one each of TiO₂ and ZnO, 2.5 eV. Three changes of channel on silica were 0.95 eV off, against 0.57. Six conduction edges by internal photoemission were from 0.4 eV too low to 1.4 eV too high. These figures are from before hydrogen was tethered to the anions in the melt. The channel's gap, which the barrier for electrons subtracts, is unchecked, as are the density, the permittivity and the bonds.", "properties": {}}, "caveats": ["The barriers rest on the dipoles of the film's faces, which the potential and the assumed amount of hydrogen set, and the standard errors leave that out. The potential feels no long-range field, and nothing keeps a film unpolarised. So a stack's barriers are for the film's middle, between faces whose own can differ by 2 eV. An insulator that is grown on a sheet may meet it quite differently, and its screening of the sheet's gap isn't included.", "A stack has a gap if r²SCAN gives it over 0.3 eV at its one k-point. The others are averaged in, and the mean is unsound if they are the majority.", "By our own rule, a cell is partly crystallised if its cations' strongest Bragg peak is over half a perfect crystal's. Glassy ones have 0.15 to 0.4 of it, and some lie between.", "The hybrid's gaps of these glasses can miss those of real films by about 2 eV either way. Silica's is 9.9 eV against a measured 8.9 (Afanas'ev and Stesmans, 2000).", "The quick quench leaves defects in some films, such as molecules of water, or silicon with under four anions."], "this_stack": {"electron_barrier_ev": 1.651, "hole_barrier_ev": 2.457, "r2scan_gap_at_one_k_point_ev": 1.452}, "mean_of_all_stacks": {"electron_barrier_ev": 1.876, "hole_barrier_ev": 2.233, "percent_with_a_gap": 100.0}, "partly_crystallised": false, "strongest_bragg_peak_of_the_cations": 0.253, "closest_pair_across_without_hydrogen": {"atoms": "Te–O", "angstrom": 2.91}, "hydrogens_on_no_anion": 0, "oxygens_with_two_or_more_hydrogens": 0, "quench_ps": 15.0, "structure_from_learned_potential": {"lattice_angstrom": [[12.271, 0.0, 0.0], [-6.135, 10.627, 0.0], [0.0, 0.0, 24.196]], "sites_fractional": [["Mo", 0.1594, 0.6583, 0.0607], ["Te", 0.8209, 0.3168, 0.9894], ["Te", 0.8229, 0.3222, 0.1362], ["Mo", 0.3195, 0.9859, 0.0624], ["Te", 0.9913, 0.6579, 0.9878], ["Te", 0.9911, 0.6568, 0.1344], ["Mo", 0.1563, 0.1557, 0.0612], ["Te", 0.8257, 0.8254, 0.9846], ["Te", 0.8211, 0.8233, 0.1346], ["Mo", 0.3248, 0.4898, 0.0593], ["Te", 0.9903, 0.156, 0.9866], ["Te", 0.9878, 0.1533, 0.1347], ["Mo", 0.4889, 0.8225, 0.0602], ["Te", 0.1554, 0.4888, 0.986], ["Te", 0.1607, 0.4928, 0.1333], ["Mo", 0.4852, 0.3197, 0.0617], ["Te", 0.1567, 0.9898, 0.9868], ["Te", 0.1551, 0.9893, 0.1367], ["Mo", 0.6567, 0.6614, 0.0582], ["Te", 0.3219, 0.3205, 0.9858], ["Te", 0.3215, 0.3234, 0.1358], ["Mo", 0.822, 0.9891, 0.0601], ["Te", 0.4891, 0.6575, 0.9838], ["Te", 0.4906, 0.6563, 0.1339], ["Mo", 0.6542, 0.1529, 0.0632], ["Te", 0.3228, 0.824, 0.9861], ["Te", 0.3246, 0.8222, 0.1362], ["Mo", 0.8237, 0.4882, 0.0615], ["Te", 0.4859, 0.1516, 0.9897], ["Te", 0.4868, 0.154, 0.1362], ["Mo", 0.9894, 0.8251, 0.0613], ["Te", 0.654, 0.487, 0.9874], ["Te", 0.6548, 0.4932, 0.1307], ["Mo", 0.9909, 0.3221, 0.0613], ["Te", 0.655, 0.9896, 0.9863], ["Te", 0.6553, 0.9865, 0.1361], ["O", 0.8135, 0.2314, 0.5071], ["Y", 0.7265, 0.5195, 0.3907], ["Y", 0.6129, 0.8511, 0.8263], ["O", 0.8301, 0.6809, 0.2501], ["Ga", 0.2713, 0.1555, 0.49], ["Y", 0.2952, 0.7633, 0.324], ["O", 0.5123, 0.2225, 0.6449], ["O", 0.1146, 0.6116, 0.8233], ["O", 0.5534, 0.1032, 0.5345], ["Y", 0.9998, 0.5084, 0.3839], ["Ga", 0.98, 0.0001, 0.5324], ["Y", 0.4468, 0.6664, 0.7102], ["Y", 0.1956, 0.0919, 0.8073], ["O", 0.5654, 0.0146, 0.8067], ["Ga", 0.2722, 0.6309, 0.8163], ["Y", 0.6523, 0.4934, 0.2602], ["O", 0.3371, 0.4306, 0.7192], ["O", 0.5496, 0.3853, 0.4283], ["Ga", 0.096, 0.3401, 0.8317], ["O", 0.7178, 0.1367, 0.2988], ["Y", 0.9043, 0.2128, 0.3212], ["O", 0.0968, 0.3962, 0.3518], ["Y", 0.0786, 0.8193, 0.4092], ["Ga", 0.9087, 0.8028, 0.8164], ["O", 0.2141, 0.8402, 0.2592], ["O", 0.8831, 0.4832, 0.7673], ["Ga", 0.9383, 0.291, 0.4562], ["Y", 0.6753, 0.428, 0.6162], ["O", 0.3672, 0.1416, 0.4366], ["O", 0.6065, 0.2596, 0.8788], ["O", 0.4013, 0.7704, 0.8485], ["O", 0.966, 0.0609, 0.3002], ["O", 0.4668, 0.4254, 0.6001], ["O", 0.3875, 0.9723, 0.7169], ["O", 0.7707, 0.1973, 0.7531], ["O", 0.1384, 0.818, 0.6655], ["O", 0.6393, 0.8157, 0.4282], ["Y", 0.1397, 0.3031, 0.5482], ["O", 0.1882, 0.2638, 0.6313], ["O", 0.3762, 0.3039, 0.8136], ["O", 0.3588, 0.0827, 0.8378], ["Y", 0.8255, 0.8227, 0.3097], ["Ga", 0.4724, 0.1724, 0.5706], ["Y", 0.3588, 0.289, 0.667], ["O", 0.6778, 0.4934, 0.6997], ["O", 0.3972, 0.7498, 0.504], ["O", 0.7285, 0.6324, 0.4661], ["O", 0.1192, 0.6621, 0.575], ["Y", 0.1495, 0.4091, 0.6762], ["O", 0.8562, 0.3054, 0.3946], ["Y", 0.2197, 0.3921, 0.4167], ["O", 0.0659, 0.3457, 0.7577], ["Ga", 0.7176, 0.4309, 0.7595], ["Ga", 0.9531, 0.4827, 0.8353], ["Ga", 0.7697, 0.7972, 0.4494], ["Y", 0.73, 0.1774, 0.8406], ["O", 0.2197, 0.2372, 0.3758], ["Y", 0.8422, 0.2171, 0.5951], ["O", 0.014, 0.7351, 0.4936], ["O", 0.3, 0.3215, 0.4949], ["O", 0.9557, 0.2161, 0.6656], ["Y", 0.5138, 0.4657, 0.4994], ["O", 0.0907, 0.4625, 0.4639], ["Ga", 0.8534, 0.6057, 0.5032], ["Y", 0.156, 0.877, 0.5635], ["O", 0.7542, 0.789, 0.8226], ["Y", 0.6339, 0.9675, 0.3624], ["O", 0.3754, 0.1364, 0.2957], ["O", 0.101, 0.0309, 0.4781], ["Ga", 0.6606, 0.9186, 0.6685], ["Y", 0.0084, 0.0646, 0.6589], ["O", 0.8431, 0.0689, 0.3844], ["Y", 0.0124, 0.7089, 0.2735], ["O", 0.9727, 0.1285, 0.5676], ["Y", 0.5029, 0.9156, 0.5606], ["Ga", 0.3787, 0.9959, 0.4306], ["O", 0.8981, 0.7481, 0.7431], ["O", 0.7979, 0.6071, 0.5741], ["O", 0.6684, 0.0654, 0.64], ["Ga", 0.4707, 0.5785, 0.6052], ["O", 0.278, 0.9232, 0.3681], ["O", 0.0552, 0.3966, 0.5887], ["O", 0.6253, 0.3593, 0.3285], ["Y", 0.0383, 0.6828, 0.7449], ["O", 0.581, 0.3309, 0.5352], ["O", 0.3243, 0.5711, 0.6318], ["Ga", 0.4869, 0.245, 0.8282], ["O", 0.9504, 0.3352, 0.8562], ["Ga", 0.2417, 0.9775, 0.3009], ["Y", 0.5054, 0.6487, 0.3344], ["O", 0.0855, 0.5619, 0.6786], ["Y", 0.5802, 0.1872, 0.2772], ["O", 0.6518, 0.3389, 0.2202], ["Y", 0.5804, 0.1212, 0.7093], ["O", 0.2613, 0.4765, 0.8343], ["Y", 0.7553, 0.7594, 0.5899], ["O", 0.548, 0.0634, 0.4176], ["O", 0.6228, 0.8453, 0.7376], ["Y", 0.6937, 0.6666, 0.744], ["O", 0.2544, 0.8863, 0.4793], ["O", 0.9612, 0.6959, 0.8427], ["O", 0.7876, 0.0362, 0.8543], ["O", 0.4515, 0.4455, 0.2938], ["O", 0.5045, 0.6175, 0.7888], ["O", 0.2114, 0.0979, 0.7096], ["O", 0.6547, 0.8315, 0.3053], ["O", 0.3226, 0.5986, 0.2898], ["Ga", 0.4735, 0.7172, 0.4477], ["O", 0.9019, 0.8596, 0.4], ["O", 0.8365, 0.3953, 0.6142], ["O", 0.3365, 0.8951, 0.5907], ["O", 0.4215, 0.5511, 0.4271], ["O", 0.0949, 0.1949, 0.8467], ["O", 0.4774, 0.9446, 0.2933], ["O", 0.068, 0.9008, 0.3195], ["O", 0.0121, 0.9578, 0.8452], ["O", 0.5649, 0.6551, 0.5438], ["O", 0.8019, 0.9207, 0.6444], ["O", 0.5879, 0.2663, 0.7666], ["O", 0.081, 0.5795, 0.2937], ["Ga", 0.1567, 0.4825, 0.2855], ["O", 0.9452, 0.0694, 0.7531], ["Y", 0.6592, 0.2501, 0.4677], ["O", 0.8193, 0.4587, 0.8799], ["O", 0.4394, 0.7718, 0.38], ["O", 0.8267, 0.4716, 0.4592], ["Ga", 0.3822, 0.4511, 0.7946], ["Y", 0.0216, 0.0751, 0.3953], ["Y", 0.1942, 0.6734, 0.49], ["Ga", 0.0063, 0.5134, 0.6104], ["Y", 0.2693, 0.7409, 0.6489], ["O", 0.1707, 0.8885, 0.7786], ["Ga", 0.916, 0.2028, 0.7382], ["Ga", 0.2303, 0.957, 0.7079], ["O", 0.0483, 0.229, 0.459], ["O", 0.9317, 0.6406, 0.3596], ["O", 0.6688, 0.5134, 0.8106], ["O", 0.3001, 0.7008, 0.7431], ["Ga", 0.9352, 0.0519, 0.8308], ["O", 0.0132, 0.9288, 0.5935], ["O", 0.0505, 0.3326, 0.2484], ["O", 0.1632, 0.6874, 0.4024], ["O", 0.4957, 0.8165, 0.6398], ["Y", 0.363, 0.9133, 0.8072], ["O", 0.6739, 0.6272, 0.3372], ["O", 0.3018, 0.1104, 0.5598], ["O", 0.8201, 0.8808, 0.5157], ["Y", 0.4133, 0.2755, 0.3624], ["O", 0.6014, 0.6602, 0.6591], ["H", 0.514, 0.9234, 0.2628], ["H", 0.0344, 0.082, 0.275], ["H", 0.0282, 0.3419, 0.2113], ["H", 0.379, 0.4161, 0.2702], ["H", 0.0309, 0.7393, 0.8676], ["H", 0.849, 0.4978, 0.9154], ["H", 0.7222, 0.5355, 0.8429], ["H", 0.6785, 0.3466, 0.883]]}, "structure_after_r2scan": {"lattice_angstrom": [[12.271, 0.0, 0.0], [-6.135, 10.627, 0.0], [0.0, 0.0, 24.196]], "sites_fractional": [["Mo", 0.1492, 0.6566, 0.0587], ["Te", 0.8086, 0.3148, 0.9858], ["Te", 0.8122, 0.3188, 0.1355], ["Mo", 0.3084, 0.9803, 0.0606], ["Te", 0.9785, 0.6534, 0.9873], ["Te", 0.98, 0.6529, 0.1327], ["Mo", 0.1462, 0.1546, 0.0587], ["Te", 0.8139, 0.8219, 0.9819], ["Te", 0.8085, 0.8205, 0.1335], ["Mo", 0.3145, 0.4842, 0.0568], ["Te", 0.9785, 0.1526, 0.9838], ["Te", 0.9755, 0.1497, 0.1318], ["Mo", 0.4735, 0.8169, 0.0574], ["Te", 0.1445, 0.486, 0.9841], ["Te", 0.1489, 0.488, 0.1302], ["Mo", 0.4729, 0.3155, 0.0594], ["Te", 0.1444, 0.9848, 0.9856], ["Te", 0.1429, 0.9863, 0.1343], ["Mo", 0.6466, 0.6589, 0.0563], ["Te", 0.3114, 0.3166, 0.9825], ["Te", 0.3104, 0.3199, 0.1339], ["Mo", 0.8106, 0.9841, 0.0574], ["Te", 0.4781, 0.6536, 0.9817], ["Te", 0.4787, 0.6525, 0.1315], ["Mo", 0.6437, 0.1535, 0.061], ["Te", 0.3095, 0.8202, 0.9828], ["Te", 0.3132, 0.8176, 0.1351], ["Mo", 0.8119, 0.4823, 0.0597], ["Te", 0.4737, 0.1476, 0.9868], ["Te", 0.4744, 0.1497, 0.1347], ["Mo", 0.9748, 0.8205, 0.0599], ["Te", 0.6441, 0.4839, 0.9855], ["Te", 0.6428, 0.4893, 0.1291], ["Mo", 0.9762, 0.3176, 0.0584], ["Te", 0.6422, 0.9872, 0.9848], ["Te", 0.6425, 0.9825, 0.1325], ["O", 0.8175, 0.2316, 0.5077], ["Y", 0.7286, 0.5181, 0.3906], ["Y", 0.6166, 0.8508, 0.8262], ["O", 0.8305, 0.6792, 0.2511], ["Ga", 0.2735, 0.1561, 0.4908], ["Y", 0.2972, 0.7625, 0.3254], ["O", 0.5151, 0.2237, 0.6452], ["O", 0.1173, 0.6113, 0.8253], ["O", 0.5577, 0.1041, 0.5357], ["Y", 0.0014, 0.5084, 0.3846], ["Ga", 0.9823, 0.0002, 0.5331], ["Y", 0.449, 0.6669, 0.7106], ["Y", 0.2032, 0.0955, 0.8093], ["O", 0.5701, 0.0161, 0.8062], ["Ga", 0.2756, 0.6328, 0.8173], ["Y", 0.6525, 0.4916, 0.2602], ["O", 0.3407, 0.4305, 0.7198], ["O", 0.552, 0.3843, 0.4286], ["Ga", 0.0999, 0.3416, 0.8317], ["O", 0.718, 0.1356, 0.3001], ["Y", 0.9052, 0.2119, 0.3213], ["O", 0.0953, 0.3944, 0.3534], ["Y", 0.0807, 0.8198, 0.4099], ["Ga", 0.9125, 0.8061, 0.8162], ["O", 0.215, 0.8385, 0.2608], ["O", 0.8874, 0.4841, 0.77], ["Ga", 0.9409, 0.2903, 0.4563], ["Y", 0.6779, 0.4283, 0.6171], ["O", 0.368, 0.1415, 0.437], ["O", 0.6239, 0.2764, 0.8766], ["O", 0.4068, 0.7726, 0.848], ["O", 0.964, 0.0577, 0.3013], ["O", 0.4701, 0.4252, 0.6008], ["O", 0.3902, 0.9737, 0.7182], ["O", 0.7736, 0.2006, 0.7539], ["O", 0.1416, 0.8181, 0.6674], ["O", 0.6418, 0.8145, 0.4285], ["Y", 0.1413, 0.3035, 0.5482], ["O", 0.1901, 0.2636, 0.6318], ["O", 0.3801, 0.3059, 0.815], ["O", 0.3689, 0.0883, 0.8382], ["Y", 0.8271, 0.821, 0.311], ["Ga", 0.4759, 0.1741, 0.5708], ["Y", 0.3605, 0.288, 0.6673], ["O", 0.6904, 0.4993, 0.7001], ["O", 0.3995, 0.7507, 0.505], ["O", 0.7301, 0.6315, 0.4664], ["O", 0.1223, 0.6632, 0.5757], ["Y", 0.1527, 0.4098, 0.6767], ["O", 0.8571, 0.305, 0.3955], ["Y", 0.2221, 0.3928, 0.4169], ["O", 0.0677, 0.3474, 0.7581], ["Ga", 0.7231, 0.4326, 0.7608], ["Ga", 0.9576, 0.4797, 0.838], ["Ga", 0.772, 0.7964, 0.4502], ["Y", 0.7336, 0.1758, 0.8414], ["O", 0.2213, 0.2371, 0.3765], ["Y", 0.8445, 0.2175, 0.5954], ["O", 0.016, 0.7351, 0.4941], ["O", 0.3026, 0.3221, 0.4956], ["O", 0.9585, 0.2176, 0.6658], ["Y", 0.5172, 0.4656, 0.4997], ["O", 0.0946, 0.4627, 0.4649], ["Ga", 0.8552, 0.6055, 0.5036], ["Y", 0.1586, 0.8774, 0.5641], ["O", 0.7553, 0.7845, 0.8225], ["Y", 0.6359, 0.9676, 0.3633], ["O", 0.3766, 0.1352, 0.2972], ["O", 0.1033, 0.0312, 0.4787], ["Ga", 0.6641, 0.9191, 0.669], ["Y", 0.0111, 0.0662, 0.6592], ["O", 0.8457, 0.0703, 0.3858], ["Y", 0.0136, 0.7073, 0.2739], ["O", 0.9749, 0.1288, 0.5683], ["Y", 0.5049, 0.9161, 0.5616], ["Ga", 0.381, 0.9967, 0.4313], ["O", 0.903, 0.7466, 0.7444], ["O", 0.7987, 0.6066, 0.5743], ["O", 0.6723, 0.0664, 0.6413], ["Ga", 0.4728, 0.5778, 0.6057], ["O", 0.2797, 0.9226, 0.3693], ["O", 0.0585, 0.3977, 0.5896], ["O", 0.6281, 0.3589, 0.3284], ["Y", 0.0438, 0.6818, 0.7464], ["O", 0.5847, 0.3318, 0.5353], ["O", 0.327, 0.5712, 0.6324], ["Ga", 0.495, 0.2514, 0.8284], ["O", 0.9512, 0.331, 0.857], ["Ga", 0.243, 0.9764, 0.302], ["Y", 0.508, 0.649, 0.3357], ["O", 0.0872, 0.5623, 0.6791], ["Y", 0.5795, 0.1849, 0.2779], ["O", 0.6454, 0.3339, 0.2191], ["Y", 0.5828, 0.1214, 0.7102], ["O", 0.2647, 0.4782, 0.834], ["Y", 0.7563, 0.7583, 0.5901], ["O", 0.5504, 0.0654, 0.4179], ["O", 0.627, 0.8441, 0.7374], ["Y", 0.6977, 0.6684, 0.7433], ["O", 0.2571, 0.8865, 0.4801], ["O", 0.9618, 0.6999, 0.8463], ["O", 0.791, 0.035, 0.8544], ["O", 0.4536, 0.4453, 0.2952], ["O", 0.508, 0.619, 0.7887], ["O", 0.2149, 0.099, 0.7116], ["O", 0.6568, 0.8311, 0.3066], ["O", 0.3231, 0.5966, 0.2936], ["Ga", 0.4766, 0.7177, 0.4491], ["O", 0.9043, 0.8597, 0.4013], ["O", 0.8388, 0.3956, 0.6141], ["O", 0.3388, 0.8956, 0.5917], ["O", 0.424, 0.5514, 0.428], ["O", 0.1, 0.1972, 0.846], ["O", 0.4793, 0.9435, 0.294], ["O", 0.0694, 0.901, 0.3209], ["O", 0.0158, 0.9607, 0.8441], ["O", 0.5669, 0.6552, 0.5441], ["O", 0.8046, 0.9199, 0.6446], ["O", 0.5894, 0.2693, 0.765], ["O", 0.0806, 0.5762, 0.2945], ["Ga", 0.1579, 0.4803, 0.2867], ["O", 0.9454, 0.0702, 0.7527], ["Y", 0.6637, 0.2508, 0.4681], ["O", 0.838, 0.479, 0.8851], ["O", 0.4422, 0.7735, 0.3817], ["O", 0.8292, 0.4716, 0.46], ["Ga", 0.3867, 0.4527, 0.7953], ["Y", 0.0238, 0.0749, 0.3957], ["Y", 0.1965, 0.674, 0.4905], ["Ga", 0.0086, 0.514, 0.6107], ["Y", 0.2715, 0.7412, 0.6495], ["O", 0.1752, 0.8888, 0.7808], ["Ga", 0.9179, 0.2046, 0.7384], ["Ga", 0.2323, 0.957, 0.7098], ["O", 0.0513, 0.2292, 0.4591], ["O", 0.9337, 0.6415, 0.3603], ["O", 0.6577, 0.5075, 0.8086], ["O", 0.3011, 0.7003, 0.7435], ["Ga", 0.9401, 0.0554, 0.8305], ["O", 0.0186, 0.9316, 0.5941], ["O", 0.0587, 0.329, 0.2506], ["O", 0.1647, 0.6873, 0.403], ["O", 0.4982, 0.8177, 0.6407], ["Y", 0.3676, 0.9156, 0.8085], ["O", 0.6755, 0.626, 0.3383], ["O", 0.305, 0.1105, 0.5602], ["O", 0.8226, 0.8801, 0.5164], ["Y", 0.4154, 0.2756, 0.3629], ["O", 0.603, 0.6594, 0.6593], ["H", 0.5192, 0.9236, 0.2642], ["H", 0.0318, 0.0782, 0.2757], ["H", 0.0517, 0.33, 0.211], ["H", 0.3793, 0.4157, 0.2725], ["H", 0.0313, 0.7412, 0.8718], ["H", 0.858, 0.5668, 0.8808], ["H", 0.6852, 0.5311, 0.8462], ["H", 0.6945, 0.3645, 0.8814]]}, "definitions": "The barrier for holes is the channel's valence edge less the insulator's, and that for electrons is the insulator's conduction edge less the channel's. By our own rule, the glass's valence edge passes over one filled level for every 20 anions, which in oxides usually puts it 0.2 to 0.7 eV under the highest, and with nitrogen can put it further. Its conduction edge passes over up to as many empty levels that are spread over fewer than ten atoms.", "run_times": ["r²SCAN and HSE06 on the channel in our DFT code, 2 runs (3 to 12 atoms): 17 to 235 s each on 16 vCPUs (AMD EPYC, Intel Xeon).", "melt, quench and vibrations of the glass with PET-MAD, 6 runs (105 atoms): 2,072 to 2,583 s each on 4 vCPUs (AMD EPYC).", "r²SCAN relaxation of the glass in our DFT code, 6 runs (105 atoms): 153 to 570 s each on 16 vCPUs (AMD EPYC, Intel Xeon).", "levels of the glass in our DFT code, once with HSE06 and twice with dielectric-dependent PBE0, 6 runs (105 atoms): 259 to 563 s each on 16 vCPUs (AMD EPYC, Intel Xeon).", "melt and quench of the film with PET-MAD, 16 runs (157 atoms): 2,466 to 3,402 s each on 4 vCPUs (AMD EPYC).", "relaxation of the sheet on the film with PET-MAD and D3, 16 runs (193 atoms): 459 to 888 s each on 4 vCPUs (AMD EPYC, Intel Xeon).", "r²SCAN+rVV10 relaxation of the stack in our DFT code, 15 runs (193 atoms): 101 to 223 s each on 16 vCPUs (AMD EPYC, Intel Xeon).", "r²SCAN+rVV10 relaxation of the stack in our DFT code, with no result as it stopped with an error, 2 runs: 400 to 484 s each on 16 vCPUs (AMD EPYC)."]}